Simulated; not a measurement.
{"formula": "Mn4ZnGa3", "space_group": "Pmmm", "property": "plasma frequency and Fermi velocity", "method": {"name": "r²SCAN", "program": "The DFT code and BoltzTraP2 26.3.1", "known_error": "In our tests on 28 metals, its plasma frequencies missed the measured ones by 13% in the median and were mostly too high, most of all in the magnets Fe and FeSn, at 1.7 and 2.6 times the measured."}, "notes": ["BoltzTraP2 interpolated the bands from 2754 irreducible k-points. The sums over the Fermi surface are at 300 K, without spin–orbit coupling. The plasma frequency is Drude's, unscreened. All electrons are taken to have one mean free path λ, which isn't calculated. Correlations that make electrons heavier are left out.", "These are the figures of the magnetic order that is given, and can change much with that order.", "The remaining notes are on the crystal's structure and ground state.", "r²SCAN can give a metal moments that are too large, or that the real one lacks, and can choose the wrong order.", "r²SCAN's large moments on Mn made several metals' volumes over 5% too large in our tests."], "caution": "The crystal's structure or ground state is in some doubt; see the notes after the results.", "values": {"plasma_frequency_eV": 3.97, "rms_fermi_velocity_1e5_m_per_s": 4.05, "resistivity_times_mean_free_path_1e-16_ohm_m2": 14.0, "lowest_plasma_frequency_eV": 3.57, "highest_plasma_frequency_eV": 4.64, "resistivity_times_mean_free_path_along_best_axis_1e-16_ohm_m2": 12.0, "resistivity_times_mean_free_path_along_worst_axis_1e-16_ohm_m2": 16.3}, "structure": {"cell": {"a": 3.633, "b": 3.945, "c": 7.906}, "sites": [["Mn", "1a", 0, 0, 0], ["Mn", "1c", 0, 0, 0.5], ["Mn", "2r", 0, 0.5, 0.2528], ["Zn", "1f", 0.5, 0.5, 0], ["Ga", "1h", 0.5, 0.5, 0.5], ["Ga", "2s", 0.5, 0, 0.2462]], "relaxed_in": "r²SCAN", "starting_structure": "a calculated one from the Alexandria database"}, "ground_state": {"method": "r²SCAN", "program": "dft", "energy_above_hull_meV_per_atom": 16, "magnetic_order": "antiferromagnetic"}, "notes_on_the_results": {"notes": ["The plasma frequency is 4.64 eV along a, 3.60 along b and 3.57 along c, with a root mean square of 3.97. On their own k-mesh, these sums have 0.52 states per eV and atom at the Fermi level.", "The resistivity times λ is 12.0 × 10⁻¹⁶ Ω m² along a, 14.4 along b and 16.3 along c, with a harmonic mean of 14.0.", "The remaining notes are on the crystal's structure and ground state.", "The crystal's relaxation moved far from the starting structure.", "Against the structure on which the magnetic orders were first compared, the lowest one's relaxation strains the crystal by up to 3.4%."]}, "run_times": {"this_property": ["r²SCAN single point with band energies, 15 runs (16 atoms, 400 k-points, spin-polarised): from 25 s (bands at 72 k-points) to 2.1 min (bands at 459 k-points) on 16 vCPUs, summing to 14 min.", "BoltzTraP2, band interpolation and Boltzmann transport, 5 runs (16 atoms, 22 bands): from 6 s (72 irreducible k-points) to 52 s (2,754 irreducible k-points) on 4 vCPUs (Intel Xeon), summing to 88 s.", "Together these used 3.9 vCPU-hours."]}}